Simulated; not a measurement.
{"formula": "LiY4BiS8", "space_group": "R3m", "property": "relaxed structure and formation energy", "method": {"name": "r²SCAN+rVV10", "program": "dft"}, "notes": ["A learned potential took the relaxation's first steps, and DFT finished it. No distortion of lower symmetry was looked for, except any that an order of spins or orbitals brings, so the crystal may be unstable against one.", "The values with spin–orbit coupling rest on a further run, with no atom moved. All the others leave it out. In our tests on four compounds of Pb, formation energies lay 0.12 eV per atom below measured enthalpies on average without the coupling, and 0.03 below with it.", "The hull is built from a list of measured and predicted phases of these elements, in the same method. Most of those were relaxed by a learned potential and then loosely by DFT, which in a few left the potential's cell as it was.", "In our tests the cohesive energies of 22 transition metals missed by 0.4 eV per atom on average, and a compound carries its elements' errors in proportion.", "Without spin–orbit coupling, which lowers free atoms of Tl, Pb, Bi and Po, the cohesive energy is too high.", "A label such as Y1 counts that element's sites, in the structure's order.", "Our list of phases has no other structure of this formula, so none was compared."], "caution": "Some of these results are doubtful; see the notes after them.", "values": {"formation_energy_eV_per_atom": -1.922, "energy_above_hull_meV_per_atom": 69, "cohesive_energy_eV_per_atom": 5.22, "band_gap_eV": 2.32, "gap_is_direct": false, "least_direct_gap_eV": 2.55, "density_g_per_cm3": 3.79, "volume_Å3_per_atom": 25.9, "magnetic_order": "none", "formation_energy_with_spin_orbit_eV_per_atom": -1.897, "band_gap_with_spin_orbit_eV": 2.23, "least_direct_gap_with_spin_orbit_eV": 2.26, "dimensions_of_bonding": 3, "is_polar": true, "nearest_neighbours_Å": {"Li–S": 2.52, "Y–S": 2.6, "Bi–S": 2.71}, "neighbours": {"Li": "4 S (1 at 2.52 and 3 at 2.58 Å) [LiS₄ tetrahedron, angles 106 to 112°]", "Y1": "4 S (3 at 2.60 and 1 at 2.63 Å) [YS₄ tetrahedron]", "Y2": "6 S at 2.70 to 2.78 Å [YS₆ octahedron, angles 84 to 94°]", "Bi": "6 S (3 at 2.71 and 3 at 2.92 Å) [BiS₆ octahedron, angles 81 to 94°]", "S1": "4 Y (1 at 2.63 and 3 at 2.78 Å)", "S2": "1 Li at 2.52 Å and 3 Y at 2.70 Å", "S3": "1 Li at 2.58 Å, 1 Bi at 2.71 Å and 2 Y at 2.72 Å", "S4": "3 Y (1 at 2.60 and 2 at 2.76 Å) and 1 Bi at 2.92 Å"}, "shortest_distances_of_other_pairs_Å": {"Y–Bi": 3.83, "Y–Y": 3.88}, "lowest_mixture_of_other_formulas": [{"formula": "Y2S3", "space_group": "Pnma", "share_of_atoms": 0.536, "formation_energy_eV_per_atom": -2.427, "structure_is_from": "the Materials Project"}, {"formula": "LiYS2", "space_group": "R-3m", "share_of_atoms": 0.286, "formation_energy_eV_per_atom": -2.136, "structure_is_from": "the Materials Project"}, {"formula": "Bi2S3", "space_group": "Pnma", "share_of_atoms": 0.179, "formation_energy_eV_per_atom": -0.454, "structure_is_from": "the Materials Project"}], "energy_above_that_mixture_meV_per_atom": 69}, "structure": {"cell": {"a": 7.974, "c": 19.75}, "sites": [["Li", "3a", 0, 0, 0], ["Y", "3a", 0, 0, 0.2555], ["Y", "9b", 0.1713, 0.8287, 0.4623], ["Bi", "3a", 0, 0, 0.6382], ["S", "3a", 0, 0, 0.3885], ["S", "3a", 0, 0, 0.8722], ["S", "9b", 0.1607, 0.8393, 0.7166], ["S", "9b", 0.1749, 0.8251, 0.2073]], "relaxed_in": "r²SCAN+rVV10", "before_relaxation": {"source": "a calculated one from the Alexandria database", "space_group": "R3m", "cell": {"a": 8.039, "c": 19.91}, "sites": [["Li", "3a", 0, 0, 0], ["Y", "3a", 0, 0, 0.2552], ["Y", "9b", 0.1715, 0.8285, 0.4622], ["Bi", "3a", 0, 0, 0.638], ["S", "3a", 0, 0, 0.3881], ["S", "3a", 0, 0, 0.8714], ["S", "9b", 0.1601, 0.8399, 0.7171], ["S", "9b", 0.1748, 0.8252, 0.2072]]}}, "notes_on_the_results": {"notes": ["Through its 4 S, Li shares corners with 9 Y and 3 Bi. Through its 4 S, Y1 shares corners with 9 Y (Y–S–Y 122 to 123°) and 3 Bi. Through its 6 S, Y2 shares edges with 4 Y and 2 Bi, and corners with 3 Li and 3 Y (Y–S–Y 122 to 123°). Through its 6 S, Bi shares edges with 6 Y, and corners with 3 Li and 3 Y.", "The formation energy is relative to bcc Li, hcp Y (ferromagnetic in r²SCAN+rVV10, unlike the real metal; the moments lower that metal by about 40 meV per Y atom), rhombohedral Bi and orthorhombic S₈.", "The Y₂S₃ in the mixture lies 10 meV per atom below a measured form, which is in space group P2_1/m (COD 4030479).", "No moments survive from a start with parallel spins.", "The band gap is indirect, from the zone-boundary point k = (0, 0, 1.5) to Γ. The least direct gap lies at the zone-boundary point k = (0, 0, 1.5). Here k is in the reciprocal axes of the conventional cell.", "Spin–orbit coupling narrows the gap in r²SCAN+rVV10 little, if at all. In our tests on such compounds of Pb, Bi or Po, that gap was typically 20 to 30% narrower than HSE06's, which may itself be too wide."], "on_the_method": {"known_error": "On compounds with a large volume per atom in our tests, it missed measured formation enthalpies by 0.06 eV per atom and volumes by 1.7% on average. Its competing phases and elements may have used any of our builds. Put on one zero, their energies agreed within 0.13 meV per atom in nine of ten, but about one magnetic run in fifty ended in another state."}}, "run_times": {"relaxation_and_ground_state": ["The learned potential PET-MAD, first guess at the structure, which DFT may not use (14 atoms): 14 s on 4 vCPUs (AMD EPYC).", "r²SCAN+rVV10 single point, 3 runs (14 atoms): from 12 s (16 k-points) to 30 s (3×3×3 k-mesh, spin-polarised) on 4 vCPUs (Intel Xeon), summing to 69 s.", "r²SCAN+rVV10 relaxation (14 atoms, 3×3×3 k-mesh, 6 steps): 39 s on 4 vCPUs (Intel Xeon).", "r²SCAN+rVV10 single point with band energies (14 atoms, 3×3×3 k-mesh, bands at 40 k-points): 10 s on 16 vCPUs (Intel Xeon).", "r²SCAN+rVV10 single point with band energies (14 atoms, 3×3×3 k-mesh, bands at 6 k-points): 19 s on 4 vCPUs (Intel Xeon).", "r²SCAN+rVV10+SOC single point with band energies (14 atoms, 16 k-points, bands at 8 k-points): 10 s on 16 vCPUs (Intel Xeon).", "Together these used 15 vCPU-minutes."]}}